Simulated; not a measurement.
{"formula": "HgCd(CO3)2", "space_group": "C2/c", "property": "electric field gradients and quadrupole couplings", "method": {"name": "r²SCAN", "program": "dft", "known_error": "These runs use's own PAW data, which differ from the ground state's."}, "notes": ["The gradients are for atoms at rest. Vzz is the tensor's principal value of largest size. A coupling is the size of eQVzz/h, for the isotope's tabulated quadrupole moment Q (Stone, IAEA, INDC(NDS)-0833, 2021). A site's number counts its element's sites in the structure's order.", "Spin–orbit coupling is left out, which can move the gradients at and beside Hg. In our tests it moved some heavy elements' by next to nothing, and Bi's in Bi₂Se₃ by over half.", "We haven't compared a gradient at Hg with measurement, so the known error doesn't cover it.", "The remaining notes are on the crystal's structure and ground state.", "The gap of an oxide of Zn, Cd, In or tetravalent Sn in r²SCAN is often half the real one."], "caution": "Some of these results are doubtful; see the notes after them.", "structure": {"cell": {"a": 8.093, "b": 9.863, "c": 6.301, "beta": 105.44}, "sites": [["Hg", "4e", 0, 0.1183, 0.25], ["Cd", "4e", 0, 0.6015, 0.25], ["C", "8f", 0.2506, 0.3526, 0.2479], ["O", "8f", 0.1208, 0.4131, 0.1226], ["O", "8f", 0.1272, 0.0797, 0.6279], ["O", "8f", 0.2426, 0.279, 0.749]], "relaxed_in": "r²SCAN", "starting_structure": "a calculated one from the Alexandria database"}, "values": {"sites": {"Hg": {"Vzz_1e21_V_per_m2": 11.8, "asymmetry": 0.66, "Vzz_axis": "along b", "isotope": "201Hg", "quadrupole_coupling_size_MHz": 110, "highest_NQR_line_MHz": 59.1}, "Cd": {"Vzz_1e21_V_per_m2": 3.27, "asymmetry": 0.37}, "C": {"Vzz_1e21_V_per_m2": 3.25, "asymmetry": 0.13}, "O1": {"Vzz_1e21_V_per_m2": 11.8, "asymmetry": 0.93, "isotope": "17O", "quadrupole_coupling_size_MHz": 7.33, "highest_NQR_line_MHz": 1.96}, "O2": {"Vzz_1e21_V_per_m2": -11.5, "asymmetry": 0.93, "isotope": "17O", "quadrupole_coupling_size_MHz": 7.14, "highest_NQR_line_MHz": 1.91}, "O3": {"Vzz_1e21_V_per_m2": -11.7, "asymmetry": 0.93, "isotope": "17O", "quadrupole_coupling_size_MHz": 7.24, "highest_NQR_line_MHz": 1.94}}}, "ground_state": {"method": "r²SCAN", "program": "dft", "energy_above_hull_meV_per_atom": 26, "magnetic_order": "none"}, "notes_on_the_results": {"notes": ["Where the asymmetry is near 1, Vzz's sign and axis say little."]}, "run_times": {"this_property": ["r²SCAN single point with electric field gradients (20 atoms, 160 k-points): 17 s on 4 vCPUs (Intel Xeon)."]}}